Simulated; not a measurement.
{"series": "Monolayers with Ga on the site of a cation beside a vacancy on the site of an anion", "what_changes": "the host", "about": "These values are gathered from the members' own records, and the series may have further members that aren't given here. A pair of members is compared in the methods that have both. The methods disagree on it if two put it in opposite orders, each by more than any stated margin, and it's otherwise too close to tell if one is within that margin. Signs are counted likewise. A percentage is null where the mean size is within the margin. Agreement between methods doesn't show that they're right.", "quantities": [{"quantity": "the neutral defect's formation energy, with every element from its own phase, in eV", "methods_and_checks": ["Plane-wave DFT, of single defects or pairs in free-standing monolayers, in cells of 72 to 252 sites at Γ, with no spin–orbit coupling. Each charge's lowest shape and spin was searched for, and charged cells are corrected to a lone defect. HSE06, r²SCAN+rVV10 and rev-vdW-DF2 are relaxed on their own lattices. The screened hybrid, whose exact exchange follows the sheet's screening, is a single point on HSE06's structure. X_Y is X on a site of Y, v a vacancy, ad an adatom and i an interstitial. The levels missed their lab check, by about 15% of the gap against 12 that were measured on substrates, and ordered those no better than chance. HSE06's type of doping was right in 24 of 26 cases. No formation energy was checked against a measurement."], "members": [{"member": "Ga_B–v_N in h-BN", "HSE06": 8.45, "r²SCAN+rVV10": 8.36, "rev-vdW-DF2": 8.18}, {"member": "Ga_In–v_Se in InSe", "HSE06": 2.66, "r²SCAN+rVV10": 2.69, "rev-vdW-DF2": 2.12}, {"member": "Ga_Sn–v_S in SnS₂", "HSE06": 1.21, "r²SCAN+rVV10": 1.5, "rev-vdW-DF2": 1.16}, {"member": "Ga_Sn–v_Se in SnSe₂", "note": "A carrier spreads over the cell, so this value depends on the cell's size. In r²SCAN+rVV10 it moves by +0.22 eV from Γ to the zone's boundary.", "HSE06": 0.85, "r²SCAN+rVV10": 1.06, "rev-vdW-DF2": 0.61}], "agreement": {"margin": 0.1, "all methods": {"on_each_member's_sign": {"agree": 4, "disagree": 0}, "on_each_pair's_order": {"agree": 6, "disagree": 0}}, "r²SCAN+rVV10 against HSE06": {"on_each_member's_sign": {"agree": 4, "disagree": 0}, "on_each_pair's_order": {"agree": 6, "disagree": 0}, "mean_difference": 0.11, "mean_absolute_difference_as_percent_of_the_mean_size": 4.7, "mean_absolute_difference_in_changes_between_members_as_percent_of_their_mean_size": 5.4}, "rev-vdW-DF2 against HSE06": {"on_each_member's_sign": {"agree": 4, "disagree": 0}, "on_each_pair's_order": {"agree": 6, "disagree": 0}, "mean_difference": -0.275, "mean_absolute_difference_as_percent_of_the_mean_size": 8.4, "mean_absolute_difference_in_changes_between_members_as_percent_of_their_mean_size": 6.2}}}, {"quantity": "the (+1/0) level, in eV above the middle of each method's own gap", "methods_and_checks": ["Plane-wave DFT, of single defects or pairs in free-standing monolayers, in cells of 72 to 252 sites at Γ, with no spin–orbit coupling. Each charge's lowest shape and spin was searched for, and charged cells are corrected to a lone defect. HSE06, r²SCAN+rVV10 and rev-vdW-DF2 are relaxed on their own lattices. The screened hybrid, whose exact exchange follows the sheet's screening, is a single point on HSE06's structure. X_Y is X on a site of Y, v a vacancy, ad an adatom and i an interstitial. The levels missed their lab check, by about 15% of the gap against 12 that were measured on substrates, and ordered those no better than chance. HSE06's type of doping was right in 24 of 26 cases. No formation energy was checked against a measurement."], "members": [{"member": "Ga_B–v_N in h-BN", "note": "HSE06's gap is 5.67 eV.", "HSE06": -1.05, "screened hybrid": -0.93, "r²SCAN+rVV10": -1.37, "rev-vdW-DF2": -1.09}, {"member": "Ga_In–v_Se in InSe", "note": "HSE06's gap is 2.27 eV.", "HSE06": -0.65, "screened hybrid": -0.65, "r²SCAN+rVV10": -0.79, "rev-vdW-DF2": -0.62}, {"member": "Ga_Sn–v_S in SnS₂", "note": "HSE06's gap is 2.52 eV.", "HSE06": 0.59, "screened hybrid": 0.53, "r²SCAN+rVV10": 0.42, "rev-vdW-DF2": 0.34}, {"member": "Ga_Sn–v_Se in SnSe₂", "note": "HSE06's gap is 1.52 eV. A carrier spreads over the cell, so this is a shallow, band-like level whose depth is mostly set by the cell's size, above all in the screened hybrid. In r²SCAN+rVV10 it moves by +0.18 eV from Γ to the zone's boundary.", "HSE06": 0.38, "screened hybrid": 0.41, "r²SCAN+rVV10": 0.2, "rev-vdW-DF2": 0.02}], "agreement": {"margin": 0.1, "all methods": {"on_each_member's_sign": {"agree": 3, "disagree": 0, "too_close_to_tell": 1}, "on_each_pair's_order": {"agree": 6, "disagree": 0}}, "screened hybrid against HSE06": {"on_each_member's_sign": {"agree": 4, "disagree": 0}, "on_each_pair's_order": {"agree": 6, "disagree": 0}, "mean_difference": 0.0225, "mean_absolute_difference_as_percent_of_the_mean_size": 7.9, "mean_absolute_difference_in_changes_between_members_as_percent_of_their_mean_size": 9.6}, "r²SCAN+rVV10 against HSE06": {"on_each_member's_sign": {"agree": 4, "disagree": 0}, "on_each_pair's_order": {"agree": 6, "disagree": 0}, "mean_difference": -0.203, "mean_absolute_difference_as_percent_of_the_mean_size": 30.3, "mean_absolute_difference_in_changes_between_members_as_percent_of_their_mean_size": 9.2}, "rev-vdW-DF2 against HSE06": {"on_each_member's_sign": {"agree": 3, "disagree": 0, "too_close_to_tell": 1}, "on_each_pair's_order": {"agree": 6, "disagree": 0}, "mean_difference": -0.155, "mean_absolute_difference_as_percent_of_the_mean_size": 25.5, "mean_absolute_difference_in_changes_between_members_as_percent_of_their_mean_size": 23.2}}}, {"quantity": "the (0/-1) level, in eV above the middle of each method's own gap", "methods_and_checks": ["Plane-wave DFT, of single defects or pairs in free-standing monolayers, in cells of 72 to 252 sites at Γ, with no spin–orbit coupling. Each charge's lowest shape and spin was searched for, and charged cells are corrected to a lone defect. HSE06, r²SCAN+rVV10 and rev-vdW-DF2 are relaxed on their own lattices. The screened hybrid, whose exact exchange follows the sheet's screening, is a single point on HSE06's structure. X_Y is X on a site of Y, v a vacancy, ad an adatom and i an interstitial. The levels missed their lab check, by about 15% of the gap against 12 that were measured on substrates, and ordered those no better than chance. HSE06's type of doping was right in 24 of 26 cases. No formation energy was checked against a measurement."], "members": [{"member": "Ga_B–v_N in h-BN", "note": "HSE06's gap is 5.67 eV.", "HSE06": 1.45, "screened hybrid": 1.87, "r²SCAN+rVV10": 1.17, "rev-vdW-DF2": 1.08}, {"member": "Ga_In–v_Se in InSe", "note": "HSE06's gap is 2.27 eV.", "HSE06": 1.05, "screened hybrid": 1.0, "r²SCAN+rVV10": 0.88, "rev-vdW-DF2": 0.99}, {"member": "Ga_Sn–v_S in SnS₂", "note": "HSE06's gap is 2.52 eV.", "HSE06": 0.86, "screened hybrid": 0.9, "r²SCAN+rVV10": 0.83, "rev-vdW-DF2": 0.7}, {"member": "Ga_Sn–v_Se in SnSe₂", "note": "HSE06's gap is 1.52 eV. A carrier spreads over the cell at one of the two charges, so this value depends on the cell's size. In r²SCAN+rVV10 it moves by -0.08 eV from Γ to the zone's boundary.", "HSE06": 0.8, "screened hybrid": 0.75, "r²SCAN+rVV10": 0.79}], "agreement": {"margin": 0.1, "all methods": {"on_each_member's_sign": {"agree": 4, "disagree": 0}, "on_each_pair's_order": {"agree": 2, "disagree": 0, "too_close_to_tell": 4}}, "screened hybrid against HSE06": {"on_each_member's_sign": {"agree": 4, "disagree": 0}, "on_each_pair's_order": {"agree": 4, "disagree": 0, "too_close_to_tell": 2}, "mean_difference": 0.09, "mean_absolute_difference_as_percent_of_the_mean_size": 13.5, "mean_absolute_difference_in_changes_between_members_as_percent_of_their_mean_size": 70.1}, "r²SCAN+rVV10 against HSE06": {"on_each_member's_sign": {"agree": 4, "disagree": 0}, "on_each_pair's_order": {"agree": 3, "disagree": 0, "too_close_to_tell": 3}, "mean_difference": -0.123, "mean_absolute_difference_as_percent_of_the_mean_size": 11.8, "mean_absolute_difference_in_changes_between_members_as_percent_of_their_mean_size": 44.4}, "rev-vdW-DF2 against HSE06": {"on_each_member's_sign": {"agree": 3, "disagree": 0}, "on_each_pair's_order": {"agree": 2, "disagree": 0, "too_close_to_tell": 1}, "mean_difference": -0.197, "mean_absolute_difference_as_percent_of_the_mean_size": 17.6, "mean_absolute_difference_in_changes_between_members_as_percent_of_their_mean_size": 52.5}}}]}